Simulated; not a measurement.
{"material": "amorphous SiO₂/largely crystalline HfO₂ with an oxide layer of 50% Nd and 50% Sc, at 3.6×10¹⁴ cations/cm²", "family": "thinner and thicker dipole layers between amorphous silica and largely crystalline hafnia", "design": {"dopant": "Sc", "codopant": "Nd", "share": 50, "cations": 4}, "added_cations_1e14_per_cm2": {"Nd": 1.81, "Sc": 1.81}, "method": "Learned potentials made this structure. NEP89 quenched the two films, and PET-MAD relaxed them, and then, with every mass set to 25 u, melted the middle of the stack at 5000 K, held it at 3200 K for 4.5 ps, cooled it to 1400 K in 9 ps and then to 100 K, and relaxed it. r²SCAN in our DFT code at 500 eV (PAW, Γ point, dipole correction) then relaxed it for up to 12 steps, towards 0.12 eV/Å. Atoms tagged 0 stayed where the potentials put them, and those tagged 2 moved as one body. The undoped stacks' and crystalline oxides' values were calculated beforehand in our DFT code, with the same PAW files. A threshold shift is the vacuum step of a blank, which is the same stack with a layer of HfO₂, less this stack's. The learned potential is poor for open 4f shells, so it melted La in place of Nd, and only the DFT relaxation tells the two apart. There Nd is trivalent, with its 4f electrons held in the core, so their levels are left out of the gap. The blank's layer has as many cations as this one. What HSE06 adds to the blank is taken from a blank with eight. No cell was tested for whether bonds still join the silica to the hafnia.", "check_against_measurements": "At this dose the method failed its check. With La, Al and Y, mean shifts from the blank were 0.165 V off, where predicting no shift gives 0.166, though the three came out in the measured order. From the stack with no layer, which wasn't the check's zero, they were 0.05 V off. The measured values were interpolated or scaled from other doses, and the other elements and quantities are unchecked at this one. No measured shift was compared for Nd. Measured with Sc alone, in other stacks: −0.05 V for a whole film of its oxide, with fixed charge taken out (Adachi et al., ECS Transactions 11(4), 157, 2007).", "limits": "There is no silicon channel, gate metal or fixed charge, and the layer was put at the interface by hand. The potentials have no explicit long-range electrostatics. PET-MAD's energies favour large dipoles more than r²SCAN's do, so it probably exaggerates differences between layers. The slab's free faces can set its gap. The melt's height is fixed by an assumed volume for each oxide, which the added thickness mostly repeats.", "note": "This is one small glass. Its step scatters from glass to glass by 0.6 to 1.2 V, depending on the layer, so only the mean of many is a prediction. A state's shares are as our DFT code divides it among the atoms, and another division would give other shares.", "caution": "Some of these results are doubtful; see the notes after them.", "zero_of_the_shifts": "The blank only adds HfO₂ to HfO₂, which should shift nothing, yet its vacuum step lies 0.21 ± 0.05 V from that of the stack with no layer, for an unknown cause. So the zero of these shifts is unsure by about that much, and those from the blank were mostly more negative than the measured ones.", "threshold_shift_of_all_cells_V": {"mean": -0.239, "standard_error": 0.07, "cells": 127, "mean_from_the_stack_with_no_layer": -0.028}, "r2SCAN": {"vacuum_step_hafnia_less_silica_eV": -0.714, "slab_gap_eV": 4.036, "highest_filled_state_shares": {"O": 0.93, "Si": 0.0, "Hf": 0.03, "Nd": 0.01, "Sc": 0.03}, "lowest_empty_state_shares": {"O": 0.56, "Si": 0.34, "Hf": 0.01, "Nd": 0.03, "Sc": 0.06}, "threshold_shift_V": -0.094, "largest_force_left_eV_per_angstrom": 0.073, "dopants": {"Nd": {"effective_coordination_number": 5.78, "oxygen_bond_angstrom": 2.375, "share_of_its_oxygens_on_Si": 0.2, "share_of_its_oxygens_on_Hf": 0.8}, "Sc": {"effective_coordination_number": 4.56, "oxygen_bond_angstrom": 2.019, "share_of_its_oxygens_on_Si": 0.6, "share_of_its_oxygens_on_Hf": 0.5}}, "Si_O_Si_bridges": 44, "oxygens_on_one_Si": 7, "O_O_bonds": 0}, "HSE06_on_that_structure": {"vacuum_step_hafnia_less_silica_eV": -0.818, "slab_gap_eV": 5.043}, "structure_from_the_learned_potentials": {"cell_angstrom": [10.5, 10.5, 28.0], "elements": "O Si Si O O Si Si O O Si O O Si O O O O O Si O O O O O O O O O Si O O Si O O O Si Si O O O Si O O O Si O O Si O O Si Si Si O Si O O O O Si O O Si Si Si O Si Si O O O O Hf Hf O Hf Hf O O O Hf Hf O O O O O O O O O O Hf O O O Hf Hf Hf O O O O O O Hf O Hf O O O O O O O O O Hf Hf Hf O O O Hf O O O Hf O O Hf Hf Hf O O Hf O O Hf O O Hf O Hf O Nd O Sc O Sc Nd O O O", "tags": "1000101111101001001100001010101011101111000010000101110001101010001001101211121122121222121222211212211122211212112222212111111212112122221111221111111111", "positions_angstrom": [[10.27, 0.003, 10.178], [2.773, 7.508, 6.204], [5.548, 6.995, 7.008], [3.584, 1.217, 7.949], [2.79, 0.94, 10.428], [3.217, 6.475, 8.714], [10.344, 4.875, 10.68], [2.723, 2.692, 12.324], [4.85, 10.022, 9.871], [4.101, 0.15, 14.489], [8.125, 2.384, 9.582], [2.497, 7.604, 7.803], [2.615, 1.107, 12.05], [8.548, 8.969, 6.046], [0.393, 4.509, 6.782], [8.134, 7.129, 16.983], [6.854, 7.806, 7.52], [10.115, 5.268, 9.145], [4.062, 0.919, 9.453], [4.585, 7.281, 12.635], [9.142, 8.653, 8.616], [6.147, 5.694, 6.246], [2.276, 0.732, 5.816], [8.913, 0.657, 7.583], [1.23, 4.059, 10.731], [10.33, 0.14, 5.438], [10.175, 8.784, 12.218], [8.212, 4.478, 7.49], [10.245, 10.418, 11.834], [4.796, 1.503, 5.666], [9.121, 4.043, 11.298], [2.027, 4.667, 6.736], [3.137, 6.777, 10.278], [6.455, 10.028, 12.219], [5.231, 1.982, 9.906], [0.05, 9.358, 9.036], [5.307, 3.625, 9.668], [3.809, 0.439, 12.886], [9.884, 9.593, 15.189], [1.971, 7.711, 12.313], [6.69, 4.342, 6.947], [7.545, 0.778, 5.322], [4.416, 7.71, 6.051], [2.776, 3.269, 6.326], [6.21, 10.237, 10.715], [5.593, 3.934, 8.089], [2.401, 5.958, 5.768], [9.656, 5.201, 7.598], [9.346, 6.672, 6.987], [9.056, 0.591, 12.584], [8.824, 0.057, 6.051], [2.697, 4.007, 11.409], [0.603, 7.708, 11.419], [0.836, 8.214, 9.903], [1.202, 10.078, 6.144], [2.55, 5.073, 8.224], [4.798, 6.534, 8.368], [10.43, 6.257, 11.521], [3.871, 4.059, 10.261], [6.364, 1.635, 6.079], [6.56, 4.238, 10.468], [6.475, 1.238, 7.662], [7.762, 3.234, 10.974], [3.366, 1.736, 6.433], [7.773, 1.135, 8.645], [0.888, 9.844, 7.734], [3.294, 6.781, 11.903], [8.456, 7.984, 7.312], [6.737, 3.186, 5.834], [2.919, 5.267, 12.367], [7.415, 10.438, 9.707], [1.851, 8.677, 5.55], [4.584, 3.543, 18.556], [4.581, 2.219, 22.252], [3.661, 9.104, 14.723], [7.949, 3.357, 18.486], [1.073, 8.477, 18.573], [2.83, 1.071, 22.676], [7.878, 9.573, 16.902], [6.308, 7.367, 18.711], [2.828, 10.137, 21.149], [6.333, 10.135, 21.147], [0.692, 1.732, 17.375], [4.581, 3.472, 20.67], [2.889, 7.44, 18.724], [6.333, 8.762, 22.617], [9.831, 8.761, 22.628], [8.092, 8.724, 20.665], [9.89, 6.64, 15.139], [2.829, 6.323, 22.677], [6.409, 9.922, 19.011], [4.581, 0.748, 20.861], [9.828, 4.882, 21.153], [8.08, 6.0, 20.857], [6.332, 1.07, 22.675], [2.776, 9.938, 19.036], [8.082, 8.446, 18.587], [4.58, 7.47, 22.249], [2.865, 6.068, 17.177], [1.073, 8.724, 20.665], [8.083, 3.474, 20.668], [6.02, 2.342, 17.852], [4.606, 7.382, 16.893], [5.683, 0.468, 14.846], [1.08, 0.751, 20.86], [2.827, 4.883, 21.155], [4.579, 5.997, 20.862], [1.176, 3.379, 18.467], [1.096, 7.194, 16.985], [6.332, 3.512, 22.623], [3.022, 2.263, 18.37], [8.083, 0.751, 20.857], [8.408, 1.531, 17.939], [9.824, 9.823, 18.808], [1.08, 3.473, 20.673], [2.826, 8.763, 22.617], [6.33, 6.322, 22.676], [8.083, 2.218, 22.25], [6.33, 4.884, 21.152], [6.342, 6.052, 17.108], [4.582, 8.722, 20.665], [8.063, 1.167, 15.478], [9.857, 7.216, 18.755], [6.568, 0.64, 16.896], [1.227, 9.742, 16.936], [6.338, 4.638, 19.041], [9.825, 4.274, 18.916], [8.082, 7.47, 22.248], [1.141, 4.689, 17.002], [9.826, 3.51, 22.627], [9.7, 0.329, 16.807], [2.669, 0.63, 17.268], [1.077, 7.471, 22.249], [2.81, 4.701, 19.011], [9.827, 6.318, 22.677], [9.831, 10.132, 21.15], [9.83, 1.067, 22.678], [1.078, 5.998, 20.861], [4.635, 8.681, 18.52], [8.052, 4.638, 16.977], [4.588, 4.803, 17.017], [9.867, 5.94, 17.066], [2.83, 3.512, 22.628], [1.08, 2.217, 22.255], [1.19, 0.437, 12.402], [8.228, 8.052, 14.791], [2.845, 6.441, 15.181], [7.399, 1.038, 13.556], [3.089, 1.063, 15.364], [4.538, 7.286, 14.677], [1.283, 8.274, 14.852], [4.611, 10.283, 17.216], [6.371, 6.601, 15.149], [7.174, 2.477, 12.235]]}, "structure_after_r2SCAN": {"cell_angstrom": [10.5, 10.5, 28.0], "elements": "O Si Si O O Si Si O O Si O O Si O O O O O Si O O O O O O O O O Si O O Si O O O Si Si O O O Si O O O Si O O Si O O Si Si Si O Si O O O O Si O O Si Si Si O Si Si O O O O Hf Hf O Hf Hf O O O Hf Hf O O O O O O O O O O Hf O O O Hf Hf Hf O O O O O O Hf O Hf O O O O O O O O O Hf Hf Hf O O O Hf O O O Hf O O Hf Hf Hf O O Hf O O Hf O O Hf O Hf O Nd O Sc O Sc Nd O O O", "tags": "1000101111101001001100001010101011101111000010000101110001101010001001101211121122121222121222211212211122211212112222212111111212112122221111221111111111", "positions_angstrom": [[10.362, 0.041, 10.14], [2.773, 7.508, 6.204], [5.548, 6.995, 7.008], [3.584, 1.217, 7.949], [2.811, 1.019, 10.368], [3.217, 6.475, 8.714], [10.332, 4.911, 10.688], [2.654, 2.735, 12.313], [4.904, 10.071, 9.933], [4.304, 0.389, 14.301], [8.146, 2.412, 9.526], [2.497, 7.604, 7.803], [2.708, 1.163, 11.986], [8.548, 8.969, 6.046], [0.393, 4.509, 6.782], [8.334, 7.391, 16.68], [6.854, 7.806, 7.52], [10.115, 5.268, 9.145], [4.118, 0.959, 9.446], [4.609, 7.458, 12.404], [9.142, 8.653, 8.616], [6.147, 5.694, 6.246], [2.276, 0.732, 5.816], [8.913, 0.657, 7.583], [1.253, 4.174, 10.751], [10.33, 0.14, 5.438], [10.161, 8.856, 12.184], [8.212, 4.478, 7.49], [10.37, 10.487, 11.791], [4.796, 1.503, 5.666], [9.127, 4.044, 11.29], [2.027, 4.667, 6.736], [3.068, 6.762, 10.26], [6.683, 9.896, 12.231], [5.253, 2.042, 9.879], [0.05, 9.358, 9.036], [5.314, 3.671, 9.671], [4.057, 0.623, 12.678], [10.025, 9.892, 14.888], [1.942, 7.728, 12.282], [6.69, 4.342, 6.947], [7.545, 0.778, 5.322], [4.416, 7.71, 6.051], [2.776, 3.269, 6.326], [6.285, 10.171, 10.762], [5.593, 3.934, 8.089], [2.401, 5.958, 5.768], [9.656, 5.201, 7.598], [9.346, 6.672, 6.987], [9.242, 0.839, 12.433], [8.824, 0.057, 6.051], [2.713, 4.069, 11.429], [0.565, 7.731, 11.408], [0.82, 8.202, 9.889], [1.202, 10.078, 6.144], [2.55, 5.073, 8.224], [4.798, 6.534, 8.368], [10.347, 6.308, 11.511], [3.888, 4.104, 10.282], [6.364, 1.635, 6.079], [6.595, 4.307, 10.411], [6.475, 1.238, 7.662], [7.769, 3.268, 10.903], [3.366, 1.736, 6.433], [7.773, 1.135, 8.645], [0.888, 9.844, 7.734], [3.284, 6.824, 11.869], [8.456, 7.984, 7.312], [6.737, 3.186, 5.834], [2.997, 5.315, 12.391], [7.445, 10.45, 9.719], [1.851, 8.677, 5.55], [4.762, 3.848, 18.232], [4.765, 2.537, 21.921], [3.761, 9.381, 14.527], [8.122, 3.648, 18.165], [1.251, 8.78, 18.255], [3.014, 1.389, 22.345], [8.061, 9.833, 16.584], [6.504, 7.676, 18.403], [3.012, 10.455, 20.817], [6.517, 10.453, 20.816], [0.872, 2.025, 17.066], [4.765, 3.79, 20.339], [3.072, 7.742, 18.407], [6.517, 9.08, 22.286], [10.015, 9.079, 22.297], [8.276, 9.042, 20.334], [10.111, 6.882, 14.832], [3.012, 6.641, 22.346], [6.605, 10.25, 18.669], [4.765, 1.066, 20.53], [10.012, 5.2, 20.822], [8.264, 6.318, 20.526], [6.516, 1.388, 22.344], [2.931, 10.245, 18.716], [8.291, 8.722, 18.272], [4.764, 7.788, 21.918], [3.042, 6.347, 16.869], [1.256, 9.042, 20.334], [8.267, 3.792, 20.337], [6.206, 2.654, 17.549], [4.804, 7.659, 16.597], [5.89, 0.626, 14.66], [1.264, 1.069, 20.528], [3.011, 5.201, 20.824], [4.763, 6.315, 20.531], [1.359, 3.675, 18.146], [1.271, 7.474, 16.691], [6.516, 3.83, 22.292], [3.199, 2.571, 18.057], [8.267, 1.069, 20.526], [8.584, 1.8, 17.711], [10.012, 10.116, 18.483], [1.263, 3.791, 20.342], [3.01, 9.081, 22.286], [6.514, 6.64, 22.344], [8.267, 2.536, 21.919], [6.514, 5.202, 20.821], [6.534, 6.336, 16.81], [4.766, 9.04, 20.334], [8.258, 1.502, 15.283], [10.045, 7.502, 18.453], [6.74, 0.892, 16.713], [1.412, 10.032, 16.6], [6.52, 4.958, 18.7], [10.007, 4.586, 18.568], [8.266, 7.788, 21.917], [1.336, 4.963, 16.671], [10.01, 3.828, 22.295], [9.861, 0.638, 16.501], [2.826, 0.933, 16.974], [1.261, 7.789, 21.918], [2.99, 5.011, 18.678], [10.011, 6.636, 22.346], [10.015, 10.45, 20.819], [10.014, 1.385, 22.347], [1.262, 6.316, 20.53], [4.807, 8.954, 18.208], [8.236, 4.908, 16.64], [4.773, 5.09, 16.687], [10.053, 6.199, 16.764], [3.014, 3.83, 22.297], [1.264, 2.535, 21.924], [1.372, 0.323, 12.389], [8.435, 8.262, 14.511], [3.029, 6.734, 14.891], [7.579, 1.16, 13.448], [3.333, 1.405, 15.099], [4.717, 7.592, 14.428], [1.431, 8.561, 14.638], [4.767, 10.572, 16.952], [6.556, 6.897, 14.847], [7.106, 2.476, 12.1]]}, "notes_on_the_results": {"known_limit": "Where our DFT code holds a lanthanide's 4f shell in the core, it uses pslibrary's PAW files with an added f projector. That projector was set by agreement with VASP, so a repeat in VASP isn't wholly independent. "}, "run_times": ["melt and quench of 2 cells with the learned potential PET-MAD, 64 runs (154 atoms): 2,997 to 4,966 s each on 4 vCPUs (AMD EPYC, Intel Xeon).", "r²SCAN relaxation in our DFT code, 128 runs (154 atoms): 98 to 805 s each on 16 vCPUs (AMD EPYC, Intel Xeon).", "HSE06 single point in our DFT code, 4 runs (154 atoms): 372 to 585 s each on 16 vCPUs (AMD EPYC)."]}